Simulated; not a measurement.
{"formula": "Ag2HfF6", "space_group": "P-62m", "property": "point defect", "of": {"defect": "S on F's site", "site": ["F", "3g", 0.664, 0, 0.5]}, "method": {"name": "DD-RSH-CAM supercell at one k-point, with the atoms held where r²SCAN left them after a search in PBEsol, and corrected for its size", "program": "VASP 6.6.1, with our DFT code for the band gap and the permittivities, and pydefect 0.10.1 for the correction", "known_error": "Four deep acceptors' levels were 0.4 to 1.2 eV deeper than measured."}, "notes": ["Each charge's spin was chosen at a k-point that splits degenerate levels, and in PBEsol unless another came close there, so a higher one may be the true one. Only the nearest neighbours are listed, so longer bonds may be left out.", "The remaining notes are on the crystal's structure and ground state.", "r²SCAN puts Cu's and Ag's filled d levels too high, so such a compound's gap is typically 1 to 2 eV too narrow, and can close.", "With spin–orbit coupling a gap in r²SCAN is usually too narrow, so it needn't be nearer the real one than the gap without."], "caution": "Some of these results are doubtful; see the notes after them.", "structure": {"cell": {"a": 6.143, "c": 3.411}, "sites": [["Ag", "2c", "1/3", "2/3", 0], ["Hf", "1b", 0, 0, 0.5], ["F", "3f", 0.2279, 0, 0], ["F", "3g", 0.664, 0, 0.5]], "relaxed_in": "r²SCAN", "starting_structure": "a calculated one, made by putting other elements into a structure from the Materials Project or the Crystallography Open Database and relaxing it with the learned potential PET-OMat"}, "values": {"host_band_gap_eV": 7.25, "stable_charges": [1, 0, -1], "further_charges_may_be_stable": true, "transition_levels": [{"charges": "+1/0", "above_valence_band_eV": 2.7, "below_conduction_band_eV": 4.55}, {"charges": "0/-1", "above_valence_band_eV": 3.99, "below_conduction_band_eV": 3.27}]}, "ground_state": {"method": "r²SCAN", "program": "our DFT code", "energy_above_hull_meV_per_atom": 15, "magnetic_order": "none"}, "notes_on_the_results": {"notes": ["Charges from +3 to −1 were calculated, in a supercell of 81 atoms whose images lie 10.2 Å apart. There, at one mean-value k-point, away from Γ, VASP relaxed 17 defect structures with PBEsol, and then, with r²SCAN, the best at each charge that the defect held. A relaxation stops, often at its first step in the second functional, once it is predicted to gain under 4 meV more in the first or 8 meV in the second, and that gain is counted. One that runs out of steps may have up to 50 meV left. The size correction (after Kumagai and Oba) uses a static permittivity of 7.4 to 13.4 by axis. Of two sites it is on the one that is lowest at a charge of −1, by 0.79 eV in PBEsol. Its other charges were started only there, and on another site its levels may differ.", "VASP then ran DD-RSH-CAM on six of the defect's structures and on the perfect cell, with the atoms held. Those are the states that were stable in r²SCAN or might become so, and the hybrid hasn't tested any other charge. The valence-band top is the perfect cell's highest level, moved by r²SCAN's step from its k-point to the true top, and the gap of 7.3 eV is DD-RSH-CAM's by our DFT code. These values leave out spin–orbit coupling, which narrows the ground state's gap by 0.21 eV. DD-RSH-CAM's share of exact exchange falls from 100% at short range to 33% at long range, which is the inverse of the crystal's electronic permittivity, and is half way between at 0.3 Å. Where a band edge is made of d levels whose shell isn't full, DD-RSH-CAM's gap can be far too wide: by 1 to 3 eV in the monoxides from MnO to NiO (Liu et al., 2020, J. Phys.: Condens. Matter 32, 015502). In our tests it is 0.7 eV too wide in TiO₂, whose shell is empty, and in LiCoO₂, whose cobalt has no moment, it is 6.5 eV where HSE06 gives 4.2.", "A charge of +2 isn't counted, since its last carriers may belong to the host, and stay near the defect only in so small a cell. But it may be a real state of the defect.", "As the Fermi level rises through the gap, the defect's charge seems to go from +2 to +1, then 0, then −1. (+2/+1) isn't settled, and came out 0.47 eV above the valence-band top and 6.78 eV below the conduction-band bottom. (+1/0) lies 2.70 eV above the valence-band top and 4.55 eV below the conduction-band bottom. (0/−1) lies 3.99 eV above the valence-band top and 3.27 eV below the conduction-band bottom.", "Counting from the valence-band top, the study from r²SCAN's energies, in HSE06's gap of 4.6 eV, has (+3/+1) at 0.39 eV; (+1/0) at 1.54 eV; (0/−1) at 2.54 eV. That puts (+3/+1) 4.18 eV, (+1/0) 3.03 eV and (0/−1) 2.02 eV below HSE06's conduction-band bottom. Not all of that study's levels are settled.", "At a charge of −1, it has 4 Ag at 2.49 Å, 1 Hf at 2.61 Å and 4 F at 2.84 Å, where F had 1 Hf at 2.06 Å, 4 F at 2.50 Å and 4 Ag at 2.66 Å, and lies 0.4 Å off the site. At a charge of 0, with one unpaired electron and 55% of the atoms' spin on one S, it has 4 Ag at 2.49 Å, 1 Hf at 2.66 Å and 6 F at 2.77 to 2.99 Å, where F had 1 Hf at 2.06 Å, 6 F at 2.50 to 3.18 Å and 4 Ag at 2.66 Å, and lies 0.4 Å off the site. At a charge of +1, with two unpaired electrons and 46% of the atoms' spin on one S, it has 4 Ag at 2.49 Å, 1 Hf at 2.73 Å and 6 F at 2.75 to 2.89 Å, where F had 1 Hf at 2.06 Å, 4 F at 2.50 Å and 4 Ag at 2.66 Å, and lies 0.4 Å off the site. At a charge of +2, with one unpaired electron and 87% of the atoms' spin on one S and four Ag, it has 4 Ag at 2.47 Å, 6 F at 2.73 to 2.86 Å and 1 Hf at 2.76 Å, where F had 1 Hf at 2.06 Å, 4 F at 2.50 Å and 4 Ag at 2.66 Å, and lies 0.4 Å off the site.", "At a charge of +3, DD-RSH-CAM leaves a force of 2.4 eV/Å, net of any in the perfect cell, on an atom of a localised state that misses being stable by 0.46 eV, so that state might gain up to some tenths of an eV by relaxing.", "The remaining notes are on the crystal's structure and ground state.", "The crystal lies 15 meV per atom above another structure of this formula, one built by analogy with a form of K₂HfF₆, in space group C2/c."]}, "run_times": {"this_property": ["Our DFT code, r²SCAN DFPT permittivity and Born charges with their ground state (9 atoms, 112 k-points, further k-points of its own for the field's response): 37 s on 4 vCPUs (AMD EPYC).", "Our DFT code, RPA@r²SCAN dielectric matrix at one q-point with its ground state (9 atoms, 12 k-points, 1,001 empty bands, 150 eV screening cutoff): 25 s on 16 vCPUs (Intel Xeon).", "Our DFT code, DD-RSH-CAM single point (9 atoms, 54 k-points): 18 s on 16 vCPUs (Intel Xeon).", "Our DFT code, DD-RSH-CAM's screened stand-in single point with band energies (9 atoms, 54 k-points, bands at 1 k-point): 34 s on 16 vCPUs (Intel Xeon).", "Our DFT code, r²SCAN single point (9 atoms, 112 k-points): 7 s on 4 vCPUs (Intel Xeon 6975P-C).", "Our DFT code, HSE06 single point with band energies (9 atoms, 54 k-points, bands at 1 k-point): 14 s on 16 vCPUs (AMD EPYC).", "Our DFT code, r²SCAN single point with band energies (9 atoms, 225 k-points, bands at 4 k-points): 7 s on 4 vCPUs (Intel Xeon 6975P-C).", "Our DFT code, r²SCAN DFPT Γ-point phonons, permittivity and Born charges with their ground state (9 atoms, 112 k-points, further k-points of its own for the field's response): 44 s on 4 vCPUs (AMD EPYC).", "pydefect, finite-size charge corrections, 29 runs: 2 to 4 s each on 4 vCPUs, summing to 72 s.", "Its runs, timed or not, include those on the perfect crystal, and the semilocal search for the defect's structures."]}}